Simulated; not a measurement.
{"formula": "C16H16ClNO3", "space_group": "P2_1", "property": "effective masses", "method": {"name": "r²SCAN+rVV10 without spin–orbit coupling or phonons, as the bare bands' conductivity masses, averaged over each edge's carriers at 300 K", "program": "The DFT code and BoltzTraP2 26.3.1"}, "notes": ["A carrier's mass is the harmonic mean over directions.", "The distance to the next band is the least at one k-point, among the states within 0.1 eV of the edge.", "Values are capped at 50 mₑ. A heavier mass is only rough, and the interpolation's noise can make it far too light.", "Coordinates of k are in the reciprocal axes of the conventional cell.", "The remaining notes are on the crystal's structure and ground state.", "In a crystal of molecules, the gap in r²SCAN+rVV10 was typically 35 to 45% narrower than by G₀W₀ in our tests."], "structure": {"cell": {"a": 7.23, "b": 7.865, "c": 12.72, "beta": 104.88}, "sites": [["C", "2a", 0.0155, 0, 0.1282], ["C", "2a", 0.0444, 0.482, 0.9851], ["C", "2a", 0.0955, 0.5893, 0.8148], ["C", "2a", 0.1781, 0.4632, 0.2132], ["C", "2a", 0.1965, 0.9224, 0.1845], ["C", "2a", 0.2166, 0.5544, 0.0424], ["C", "2a", 0.2217, 0.1853, 0.5643], ["C", "2a", 0.2397, 0.2672, 0.6632], ["C", "2a", 0.266, 0.6634, 0.8723], ["C", "2a", 0.3208, 0.7948, 0.715], ["C", "2a", 0.3263, 0.6472, 0.9861], ["C", "2a", 0.3384, 0.1472, 0.9572], ["C", "2a", 0.3685, 0.1872, 0.512], ["C", "2a", 0.4113, 0.346, 0.7129], ["C", "2a", 0.435, 0.8438, 0.3354], ["C", "2a", 0.4611, 0.7681, 0.4379], ["H", "2a", 0.0422, 0.9081, 0.9737], ["H", "2a", 0.0453, 0.5989, 0.7272], ["H", "2a", 0.0344, 0.5183, 0.1973], ["H", "2a", 0.1195, 0.2711, 0.6995], ["H", "2a", 0.1668, 0.3271, 0.1953], ["H", "2a", 0.1789, 0.8534, 0.6956], ["H", "2a", 0.2525, 0.4837, 0.2982], ["H", "2a", 0.2253, 0.2221, 0.9044], ["H", "2a", 0.2781, 0.8645, 0.1324], ["H", "2a", 0.3161, 0.6803, 0.6658], ["H", "2a", 0.3179, 0.1461, 0.0393], ["H", "2a", 0.348, 0.1251, 0.4338], ["H", "2a", 0.3388, 0.0175, 0.9264], ["H", "2a", 0.343, 0.7707, 0.476], ["H", "2a", 0.424, 0.8851, 0.6988], ["H", "2a", 0.4261, 0.4096, 0.7901], ["O", "2a", 0.2894, 0.5466, 0.1513], ["O", "2a", 0.3847, 0.7559, 0.828], ["O", "2a", 0.4854, 0.7301, 0.0433], ["N", "2a", 0.2571, 0.9182, 0.2886], ["Cl", "2a", 0.0111, 0.0762, 0.5055]], "relaxed_in": "r²SCAN+rVV10", "starting_structure": "a measured one from the Crystallography Open Database"}, "values": {"electron_mass_mₑ": 9.6, "electron_masses_by_direction_mₑ": {"at 6° from a": 3.7, "at 6° from the normal to the ab plane": 44, "along b": "over 50"}, "electron_density_of_states_mass_mₑ": 12, "effective_density_of_conduction_states_at_300_K_per_cm3": 1e+21, "conduction_bottom_at": "near k = (0.1, 0, −0.52)", "distance_to_the_next_conduction_band_eV": 0.0, "hole_mass_mₑ": 6.2, "hole_masses_by_direction_mₑ": {"at 23° from the normal to the bc plane": 2.7, "along b": 11, "at 3° from [10−1]": 44}, "hole_density_of_states_mass_mₑ": 6.4, "effective_density_of_valence_states_at_300_K_per_cm3": 4.1e+20, "valence_top_at": "Γ", "distance_to_the_next_valence_band_eV": 0.0}, "ground_state": {"method": "r²SCAN+rVV10", "program": "dft", "energy_above_hull_meV_per_atom": 280, "magnetic_order": "none"}, "notes_on_the_results": {"notes": ["Electrons, whose edge lies at a point near k = (0.1, 0, −0.52): 3.66 mₑ at 6° from a, 43.8 at 6° from the normal to the ab plane and 62 along b, with a harmonic mean of 9.60. Their density-of-states mass, with all bands and valleys, is 12.0 mₑ. At the edge's own wavevector, the next band lies 0.05 eV higher. Among the states within 0.1 eV of the edge, that vertical distance falls to zero.", "The remaining notes are on the crystal's structure and ground state.", "Its volume ends 5% smaller than in the measured structure from which it began. The calculation leaves out thermal and zero-point expansion."], "on_the_method": {"known_error": "We have no test on crystals of molecules or on bands as narrow as its electrons' and holes', whose masses depend strongly on the functional, and whose real carriers often hop as small polarons."}}, "run_times": {"this_property": ["r²SCAN+rVV10 single point with band energies, 7 runs (74 atoms, 18 k-points): from 14 s (bands at 1 k-point) to 2.8 min (bands at 176 k-points) on 16 vCPUs (Intel Xeon), summing to 11 min.", "BoltzTraP2, band interpolation and Boltzmann transport (74 atoms, 6 bands, 525 irreducible k-points): 9 s on 4 vCPUs (AMD EPYC).", "Together these used 2.9 vCPU-hours."]}}